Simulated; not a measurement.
{"formula": "La5Sc4Au4", "space_group": "I4/m", "property": "magnetic moments under pressure", "method": {"name": "r²SCAN, from cells of slightly less and more volume with the shape and atoms relaxed, at 0 K", "program": "dft", "known_error": "In our tests of r²SCAN on three strongly magnetic metals, the net moment's fall with pressure was within 12% of the measured one in two of them, but three times too small in YFe₂, and in 29 crystals whose d ln m/d ln V was 1 or more, another meta-GGA found no magnetic order in half, and typically differed by a factor of two in the rest."}, "notes": ["The values leave out spin–orbit coupling."], "caution": "The crystal's structure or ground state is in some doubt; see the notes after the results.", "values": {"log_moment_slope_with_log_volume": 3.92, "hydrostatic_bulk_modulus_GPa": 51.5}, "structure": {"cell": {"a": 13.516, "c": 3.875}, "sites": [["La", "2a", 0, 0, 0], ["La", "8h", 0.2906, 0.3577, 0], ["Sc", "8h", 0.1167, 0.5742, 0], ["Au", "8h", 0.043, 0.2416, 0]], "relaxed_in": "r²SCAN", "starting_structure": "a calculated one from the Alexandria database"}, "ground_state": {"method": "r²SCAN", "program": "dft", "energy_above_hull_meV_per_atom": 94, "magnetic_order": "antiferromagnetic", "kind_of_order_is_decided_in_this_method": false}, "notes_on_the_results": {"notes": ["With 2% less and more volume (steps of 0.02 in ln V), and the shape and atoms relaxed, in the same magnetic order, the pressure changes by +1.05 and −1.01 GPa, which is a bulk modulus of 51.5 GPa. Each 1% of volume changes a by 0.34% and c by 0.33%.", "The integral of the spin density's size, which is 0.31 μB per atom, changes by −9.37% when squeezed and by +6.32% when stretched, so d ln m/d ln V is 3.92.", "The remaining notes are on the crystal's structure and ground state.", "Started from a learned potential's guess instead, DFT relaxes the crystal into another form, with space group I4/m and 27.22 Å³ per atom, which is 17 meV per atom lower, and which the energy above the hull doesn't count.", "DFT often gives a metal weak moments that the real one lacks, so this one's may not be real."]}, "run_times": {"this_property": ["r²SCAN relaxation in a fixed cell, 5 runs (26 atoms, 126 k-points, spin-polarised): from 78 s (2 steps) to 4.0 min (4 steps) on 16 vCPUs, summing to 12 min."]}}